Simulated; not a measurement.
{"formula": "LiGaGe", "space_group": "P6_3mc", "property": "optical response and colour of a metal", "method": {"name": "r²SCAN", "program": "dft", "known_error": "In our tests on 21 metals, its reflectance near 633 nm missed the measured one by 4 percentage points in the median, but by 19 to 28 in copper, TiN and AuAl₂, and in an earlier test by 38 in VN."}, "notes": ["The spectrum is that of independent particles, without local fields or spin–orbit coupling. The free electrons' damping isn't calculated, but taken as 0.1 eV. The transitions between bands are smeared by 0.1 eV, and their lifetimes, which would smooth peaks and dips, are left out.", "A reflectance is a flat surface's at normal incidence, and the colour is that of its mirror reflection in daylight. They and ε are means over polarisations. The film is free-standing and has that mean ε, and the sunlight is AM1.5G. The sphere is far smaller than the wavelength, and a value for a range is a mean over photon energy.", "The remaining notes are on the crystal's structure and ground state.", "A real form can lie above another if it is made at high pressure or temperature. DFT can also misrank two forms, as r²SCAN puts rutile above anatase, and hcp Co above bcc."], "caution": "Some of these results are doubtful; see the notes after them.", "structure": {"cell": {"a": 4.171, "c": 6.792}, "sites": [["Li", "2a", 0, 0, 0], ["Ga", "2b", "1/3", "2/3", 0.2009], ["Ge", "2b", "1/3", "2/3", 0.8164]], "relaxed_in": "r²SCAN", "starting_structure": "a measured one from the Crystallography Open Database"}, "values": {"unscreened_plasma_energy_of_free_electrons_eV": null, "polarisation_of_plasmon_and_onset": "none, as they are those of the mean ε", "lowest_plasmon_eV": null, "interband_onset_eV": null, "reflectance_percent": {"450 nm": 63, "550 nm": 56, "633 nm": 50, "650 nm": 50}, "permittivity_at_633_nm": {"ε1": 31, "ε2": 13}, "interband_ε2": {"0.5 eV": 1.9, "0.75 eV": 3.3, "1 eV": 4.4, "1.25 eV": 5.4, "1.5 eV": 6.5, "2 eV": 14, "3 eV": 32, "5 eV": 8.6}, "colour_CIELAB": {"L*": 79, "a*": -3, "b*": -6, "C*": 7}, "sunlight_absorbed_by_an_opaque_piece_percent": 49, "daylight_through_a_10_nm_film_percent": 13, "width_of_hyperbolic_range_eV": 0.0, "absorption_of_a_small_sphere_in_water_um2_per_um3": {"400 to 700 nm": 4.4, "700 to 1350 nm": 0.94}, "mean_interband_ε2_from_800_to_2500_nm": 4.4}, "ground_state": {"method": "r²SCAN", "program": "dft", "energy_above_hull_meV_per_atom": 9, "magnetic_order": "none"}, "notes_on_the_results": {"notes": ["In this method it is a semimetal, whose few free carriers depend on how the Fermi level is smeared. Their plasma energy comes out about 0.5 eV (0.4 across c and 0.6 along c), which is too rough to count as a value, and the plasmon gets none either.", "Up to 8 eV, the mean ε₂ of the transitions between bands has a local peak of 47 at 2.6 eV. It is already over 1 at 0.3 eV, the lowest energy that is looked at, so no onset is given.", "At 633 nm, depending on the polarisation, it reflects 50% across c and 52% along c, a contrast of 2 points.", "The absorption of a small sphere of it in water has no strong, clear peak between 0.5 and 5 eV, but rises to 42 μm² per μm³ by 5 eV. The sphere's plasmon needs ε₁ near −3.5 and a small ε₂.", "From 2.63 eV to 3.26 eV, ε₁ is negative for one polarisation and positive for another. But to count as hyperbolic it has to be larger in size than ε₂ in both, and no such range is 0.05 eV wide. Within that stretch it comes nearest at 2.80 eV, where ε is 16 + 33i across c and −20 + 40i along c.", "The remaining notes are on the crystal's structure and ground state.", "The crystal lies 9 meV per atom above another structure of this formula, one built by analogy with a form of LiAlGe, in space group F-43m.", "The ground state's bands, in r²SCAN, touch or overlap only slightly, and that functional can close a real gap."]}, "run_times": {"this_property": ["r²SCAN single point with independent-particle optics (6 atoms, 847 k-points, 31 empty bands): 29 min on 4 vCPUs (AMD EPYC)."]}}